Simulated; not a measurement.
{"formula": "Ba3NpN4", "space_group": "Pmn2_1", "property": "Mössbauer parameters", "of": {"nucleus": "237Np"}, "method": {"name": "r²SCAN", "program": "dft", "known_error": "In our tests its isomer shifts missed 6 measured ones by 6 mm/s on average, of a range of 92."}, "notes": ["The parameters are for atoms at rest. They are calculated with harder PAW data than usual. Velocities are for the γ ray of 59.54 keV. The coupling is eQVzz, for the ground level's tabulated quadrupole moment Q of +3886 mb (Stone, IAEA, INDC(NDS)-0833, 2021).", "The isomer shift is against NpAl₂, from the density at the nucleus by a straight line that is fitted to the measured shifts of 6 sites. So few sites, of which only one is in a metal, make the known error itself unsure. The one of Np(VI) was missed by 16 mm/s when it was left out of the fit. We haven't compared this nucleus's calculated couplings with measured ones.", "Spin–orbit coupling is left out, which can move the gradients at and beside Np. In our tests it moved some heavy elements' by next to nothing, and Bi's in Bi₂Se₃ by over half.", "The gradients are those of the magnetic state, whose order, uneven filling of the orbitals or slight distortion can give a site a gradient or an asymmetry that the structure's symmetry forbids.", "The remaining notes are on the crystal's structure and ground state.", "A partly filled 5f shell has several states in r²SCAN, and a calculation can end in one that is up to 0.1 eV per atom above the lowest, with another gap and another ranking of the magnetic orders.", "The ground state's moments on neptunium are the spins alone, without the orbital moments that spin–orbit coupling brings. The real moments on neptunium, and their order, may be quite different, or they may vanish.", "r²SCAN puts the filled 5f levels of neptunium too high and the empty ones too low, so the real gap may be much wider than r²SCAN's.", "With spin–orbit coupling a gap in r²SCAN is usually too narrow, so it needn't be nearer the real one than the gap without.", "r²SCAN can choose the wrong magnetic order, or give one to a crystal that really has none."], "structure": {"cell": {"a": 10.995, "b": 5.489, "c": 5.462}, "sites": [["Ba", "2a", 0, 0.243, 0], ["Ba", "4b", 0.2498, 0.7459, 0.0008], ["Np", "2a", 0, 0.7292, 0.5187], ["N", "2a", 0, 0.3449, 0.4955], ["N", "2a", 0, 0.7347, 0.9063], ["N", "4b", 0.1804, 0.753, 0.4995]], "relaxed_in": "r²SCAN", "starting_structure": "a calculated one from the Alexandria database"}, "values": {"sites": {"Np": {"isomer_shift_mm_per_s": -45, "quadrupole_coupling_mm_per_s": null}}}, "ground_state": {"method": "r²SCAN", "program": "dft", "energy_above_hull_meV_per_atom": 6, "magnetic_order": "antiferromagnetic"}, "notes_on_the_results": {"notes": ["At Np the calculation gives a quadrupole coupling eQVzz of +73.42 mm/s, from Vzz = +37.5 at 85° to its shortest bond (to N) and η = 0.90, with Vzz in 10²¹ V/m².", "No quadrupole coupling is given as a value, since the f shell may be partly filled, and this calculation can't be relied on for which of its orbitals are filled.", "No hyperfine field is given, since at Np it usually comes mostly from the 5f electrons' orbital moment, which needs spin–orbit coupling."]}, "run_times": {"this_property": ["r²SCAN single point with electric field gradients (32 atoms, 72 k-points, spin-polarised, 800 eV cutoff): 4.7 min on 16 vCPUs (Intel Xeon)."]}}